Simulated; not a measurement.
{"formula": "ZrCo2Ga3", "space_group": "Cmcm", "property": "magnetic ground state among collinear orders", "method": {"name": "r²SCAN", "program": "dft", "known_error": "On metals of V to Ni other than oxides and halides in our tests, it told rightly whether a magnet has a net moment or is an antiferromagnet in 82 of 96, made strong magnets' net moments 14% too large on average, and gave moments to 13 of 22 that have no magnetic order. Its competing phases and elements may have used any of our builds. Put on one zero, their energies agreed within 0.13 meV per atom in nine of ten, but about one magnetic run in fifty ended in another state."}, "notes": ["The moments are spins alone, and a site's is that within a sphere whose radius is about 0.4 of its atom's shortest bond.", "r²SCAN puts the magnetic metals Cr, Fe and Co too low in energy beside many of their compounds, so one that has been made can seem unstable, most of all where that element is among its competing phases.", "Plain r²SCAN's moments in the antiferromagnetic metals that we tested were about right where the measured ones are large, but 1 to 2 μB too high where those are about 2 μB or less. Plain r²SCAN also gives moments, small or large, to many metals that have no magnetic order."], "caution": "Some of these results are doubtful; see the notes after them.", "structure": {"cell": {"a": 8.691, "b": 7.681, "c": 5.24}, "sites": [["Zr", "4c", 0, 0.1212, 0.25], ["Co", "8e", 0.2682, 0, 0], ["Ga", "4c", 0, 0.4932, 0.25], ["Ga", "8g", 0.1682, 0.7721, 0.25]], "relaxed_in": "r²SCAN", "starting_structure": "a calculated one from the Alexandria database"}, "values": {"magnetic_order": "antiferromagnetic", "kind_of_order_is_decided_in_this_method": true, "net_moment_μB_per_formula_unit": 0.0, "site_moments_μB": {"Co": [0.76, -0.76]}, "list_of_orders": [{"order": "the ground state's order (spins opposed in all of the Co–Co pairs at 2.61 Å, all at 3.85 Å and none at 4.02 Å)", "energy_meV_per_magnetic_atom": -8.4}, {"order": "spins opposed in all of the Co–Co pairs at 2.61 Å, half at 3.85 Å and all at 4.02 Å (0.5 μB on Co)", "energy_meV_per_magnetic_atom": -1.9}, {"order": "spins opposed in half of the Co–Co pairs at 2.61 Å, all at 3.85 Å and none at 4.02 Å (0.3 μB on Co)", "energy_meV_per_magnetic_atom": -0.5}, {"order": "spins opposed in all of the Co–Co pairs at 2.61 Å, all at 3.85 Å and all at 4.02 Å (0.4 μB on Co)", "energy_meV_per_magnetic_atom": -0.2}, {"order": "no moments", "energy_meV_per_magnetic_atom": 0}]}, "ground_state": {"method": "r²SCAN", "program": "dft", "energy_above_hull_meV_per_atom": 91}, "notes_on_the_results": {"notes": ["By their coarse meshes of k-points, the list's energies can be several meV off.", "Spins are opposed in all of the Co–Co pairs at 2.62 Å. The spins form alternating (011) layers, 2.2 Å apart. DFT often gives a metal weak moments that the real one lacks, so this one's may not be real.", "This is the lowest state found from 19 collinear starts. The list's distances and energies, per Co, are from rougher runs with fewer k-points, on the structure relaxed from parallel spins. With the two compared states relaxed and with the full k-points, this state lies 9.3 meV per Co below the state without moments."]}}